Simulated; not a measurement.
{"property": "capture of carriers at a defect's level", "host": "zinc-blende GaAs", "formula": "GaAs", "space_group": "F-43m", "defect": "B on a site of Ga next to O on a site of As", "symbol": "B_Ga–O_As", "level": "(-1/-2)", "method": "Every value is calculated by DFT, and not measured, in our plane-wave PAW DFT code. Each is under its method's name: the screened hybrid HSE06; DD-r²SCAN, which is r²SCAN with a share of 1/ε∞ = 0.086 of unscreened exact exchange; the middle-range hybrid HISS; or plain r²SCAN, whose gap is too narrow. The cell has 216 sites, on r²SCAN's lattice, with one mean-value k-point and smooth cutoffs centred on 510 eV (HSE06 and HISS) and 540 eV (DD-r²SCAN and r²SCAN). The defect's runs and the band edges take large frozen cores for As. Each charge's start came from a search of many sites, shapes and spins in r²SCAN and HSE06, on an earlier build. HSE06 relaxed those starts. To find two states that a downhill path joins, one charge's structure is then given the other charge and relaxed. Each method relaxed both states at those spins, and followed each along the line through the minima, with closed shells kept unpolarised. Lower electronic states were searched for at both minima's structures, and not at the other points. The points take a looser SCF tolerance than the default, which moved a test's energy by under 0.2 meV. Where the carrier leaves its orbital on the defect, the difference of the two curves is extended as a straight line. Levels have Kumagai and Oba's correction (Phys. Rev. B 89, 195205), and count from that method's own band edges. The ions beyond the cell are added, as a second vibration that a point charge displaces, to the relaxation energies, Huang–Rhys factors, light, barriers and cross-sections. Cross-sections follow Alkauskas, Yan and Van de Walle (Phys. Rev. B 90, 075202), on each method's anharmonic curves. All take HSE06's electron–phonon coupling with the bands within 26 meV of the edge, uncorrected for the cell's charge, and a point charge's Sommerfeld factor at HSE06's harmonic mean mass. That analysis is by our own code. There is no spin–orbit coupling, dispersion term, vibrational entropy or narrowing of the gap by vibrations.", "lab_check": {"result": "This kind missed most of the marks that were set before it was compared with measurements. Only its levels passed. The figures are HSE06's, mostly for Si, Ge and GaN, and no gate oxide or silicon nitride was checked.", "levels": "Passed in HSE06 and DD-r²SCAN, and missed in the other two. 55 of 57 were found, and missed by 0.13 eV on average (10% of the gap), and by up to 0.67. DD-r²SCAN's missed by 0.13, HISS's by 0.18 and r²SCAN's by 0.28. Differences within a host missed by 0.14 eV, which is 90% of their mean size, though those over 0.2 eV had the right sign in 93% of pairs. The only three in oxides (Ga₂O₃ and ZnO) were all about 0.4 eV too shallow (34 to 71% of their depth). HSE06's gaps of GaN and AlN are 8% too narrow, and the other hybrids' 5 to 16% too wide. Oxides' gaps may be further off.", "relaxation_energies": "Missed. 20 were too large by 0.17 eV on average (53% of the measured mean), as an offset and not a factor, and the other hybrids' were larger still. In GaN about 0.07 eV of that comes from how the measured ones are defined. Changes within a host were good to 28%, and those over 0.1 eV had the right sign in 96% of pairs. Ten phonon energies were 37% too low, largely as they leave out the ions beyond the cell.", "light": "Missed. All 16 energies were too low, by 0.45 eV on average (17%; DD-r²SCAN's missed by 12% and HISS's by 11%) and by up to 1.3 in ZnO, though changes over 0.2 eV within a host all had the right sign. Ten widths in GaN were within 11% on average, but their order was unreliable.", "cross_sections": "Missed badly. 30 of 44 got a value. The 16 that release under three times their relaxation energy were off by a median factor of 10, and by up to 10⁵. The other 14 were off by a median factor of about 6,000, and by up to 10¹⁰ or more, nearly all too low, as were all 7 at attractive centres.", "barriers": "Missed. The cross-sections' own had a value for only 11, which missed by 0.02 eV on average, or as much as their size. Of the 16 classical barriers on the curves, 8 were under 0.1 eV, and the rest were 0.12 to 2.3 eV. So a high barrier or a small cross-section here doesn't show that the real capture is slow."}, "known_error": "A random sample, of 69 levels of 25 defects, was repeated in HSE06 in a cell about twice as large, at one k-point. In gaps over 2 eV the levels moved by 0.3% of the gap on average, the relaxation energies by 1.5% of their mean and the barriers by 5% of theirs. In narrower gaps those were 1.3%, 7% and 27%, the last mostly in a few cases. Cross-sections typically moved under twofold, but at worst by over 10⁵ (in Ge). By the later, fuller set of those repeats, about one in nine distances between the minima, and one in seven Huang–Rhys factors, moved by 10% or more. Searching 26 crossings in all coordinates changed their barriers by about 20% of their mean, and lowered 5 by over 0.1 eV. In a small cell, VASP's HSE06 repeated 172 sums of the two relaxation energies to 0.3% of their mean in the wider gaps, and to 0.5% in the narrower. In one more it ended in another electronic state, and was 55% higher. A barrier that rests on an extended curve is rough. Searching 61 defects again, with three times the random moves, found a lower state at 7 of their 183 stable charges (4%).", "definitions": "Q is the mass-weighted distance along the straight line from the higher charge's minimum (x = 0) to the lower's (x = 1). A charge's relaxation energy is its energy at the other's structure above its own minimum. Its phonon energy is from the cell's curvature along Q about that minimum, and its Huang–Rhys factor counts the phonons in its relaxation. A barrier on the curves is the least classical energy at which the two states meet, with the carrier at its band's edge. Tunnelling or a crossing off the line can make a real activation energy far lower, and a repulsive centre's field adds to it. Marcus's is (released − λ)²/4λ, for the mean relaxation energy λ, where the two are within twofold. A capture is inverted if it releases more than the final charge's relaxation energy. Light's energies are vertical ones, between the level and that band's edge. They're given where they lie in the gap and both charges keep the carrier on the defect, and don't show that it glows. A width is at half height, for a Gaussian. It takes one vibration along the line for all those in the cell, and so is narrower than they would give wherever soft and stiff ones both take part. A cross-section is for direct capture by many phonons alone, into one final structure, and is the coefficient over √(3kT/m), with the density-of-states mass. It leaves out capture through excited or hydrogen-like states, other vibrations, Auger capture and light, so a real one can be far larger. The carrier is taken to be in its band, though many oxides trap holes by themselves. A host's atom between the sites, with an empty site beside it, has sometimes just swung aside by about 1 Å, with its bonds whole. A small v is a vacancy.", "notes_with_values_in_HSE06_unless_they_name_another_method": ["Some of these results are doubtful; see the notes after them."], "band_gap_eV": {"HSE06": 1.35, "DD-r²SCAN": 1.35, "HISS": 1.72, "r²SCAN": 0.96}, "level_above_valence_band_eV": {"HSE06": 0.94, "DD-r²SCAN": 0.86, "HISS": 1.18, "r²SCAN": 0.61}, "distance_between_the_minima_u½Å": {"HSE06": 6.5, "DD-r²SCAN": 6.45, "HISS": 6.36, "r²SCAN": 6.5}, "longest_move_of_an_atom_Å": {"HSE06": 0.55, "DD-r²SCAN": 0.56, "HISS": 0.59, "r²SCAN": 0.55}, "part_of_each_relaxation_energy_from_ions_beyond_the_cell_eV": 0.01, "states": [{"charge": -1, "net_spin_μB": 0, "structure_in_HSE06": "One B lies 0.59 Å from a 4-fold site of As, with 1 O at 1.23 Å and 1 Ga at 2.08 Å. One O lies 0.79 Å from a 4-fold site of As, with 1 B at 1.23 Å and 1 Ga at 2.06 Å. A 4-fold site of Ga is empty, 2.72 Å from the B and 2.78 Å from the O. Those two atoms are 1.23 Å apart.", "relaxation_energy_eV": {"HSE06": 0.69, "DD-r²SCAN": 0.57, "HISS": 0.93, "r²SCAN": 0.39}, "phonon_energy_meV": {"HSE06": 37, "DD-r²SCAN": 37, "HISS": 37, "r²SCAN": 36}, "Huang_Rhys_factor": {"HSE06": 19.0, "DD-r²SCAN": 16.0, "HISS": 25.0, "r²SCAN": 11.0}}, {"charge": -2, "net_spin_μB": 1, "structure_in_HSE06": "One B lies 0.44 Å from a 4-fold site of As, with 1 O at 1.26 Å and 2 Ga at 2.21 Å. One O lies 0.92 Å from a 4-fold site of As, with 1 B at 1.26 Å and 1 Ga at 1.90 Å. A 4-fold site of Ga is empty, 2.80 Å from the B and 2.62 Å from the O. Those two atoms are 1.26 Å apart.", "relaxation_is_a_rough_one_from_an_extended_curve_in": "HSE06, DD-r²SCAN, HISS and r²SCAN", "relaxation_energy_eV": {"HSE06": 1.26, "DD-r²SCAN": 1.24, "HISS": 1.26, "r²SCAN": 1.21}, "phonon_energy_meV": {"HSE06": 41, "DD-r²SCAN": 40, "HISS": 41, "r²SCAN": 40}, "Huang_Rhys_factor": {"HSE06": 31.0, "DD-r²SCAN": 31.0, "HISS": 31.0, "r²SCAN": 30.0}}], "electron_capture": {"reaction": "B_Ga–O_As(-1) + e⁻ → B_Ga–O_As(-2)", "centre": "repulsive", "energy_released_eV": {"HSE06": 0.42, "DD-r²SCAN": 0.49, "HISS": 0.54, "r²SCAN": 0.35}, "barrier_rests_on_an_extended_curve_in": "DD-r²SCAN and HISS", "barrier_on_the_curves_eV": {"HSE06": 0.67, "DD-r²SCAN": 0.56, "HISS": 0.49, "r²SCAN": 0.68}, "Marcus's_barrier_eV": {"HSE06": 0.08, "HISS": 0.07}, "absorbed_light_that_frees_the_carrier_eV": {"HSE06": 1.11, "DD-r²SCAN": 1.06, "HISS": 1.47, "r²SCAN": 0.74}, "no_cross_section": "No usable electron–phonon coupling was obtained."}, "hole_capture": {"reaction": "B_Ga–O_As(-2) + h⁺ → B_Ga–O_As(-1)", "centre": "attractive", "energy_released_eV": {"HSE06": 0.94, "DD-r²SCAN": 0.86, "HISS": 1.18, "r²SCAN": 0.61}, "barrier_rests_on_an_extended_curve_in": "HSE06, HISS and r²SCAN", "barrier_on_the_curves_eV": {"HSE06": 0.02, "DD-r²SCAN": "not found, as the level stops moving", "HISS": 0.03, "r²SCAN": "0.0 to 0.7, by where the extension begins"}, "Marcus's_barrier_eV": {"HSE06": 0.0, "HISS": 0.0}, "emitted_light_eV": {"HSE06": 0.24, "DD-r²SCAN": 0.29, "HISS": 0.25, "r²SCAN": 0.22}, "its_width_at_0_K_eV": {"DD-r²SCAN": 0.08}, "no_cross_section": "No usable electron–phonon coupling was obtained."}, "agreement_between_methods": {"the_level_lies": {"in the gap's upper half": "HSE06, DD-r²SCAN, HISS and r²SCAN"}, "the_lower_barrier_on_the_curves_is": {"the hole's": "HSE06 and HISS"}, "the_electron's_capture_is": {"not inverted": "HSE06, DD-r²SCAN, HISS and r²SCAN"}, "the_hole's_capture_is": {"inverted": "HSE06, DD-r²SCAN, HISS and r²SCAN"}, "range_of_λ_among_the_hybrids_as_percent_of_its_mean": 19}, "atoms_in_HSE06": {"orbital_that_takes_the_carrier": "By Löwdin's projections at x = 0.4 and one k-point, which can make like atoms differ, it has 35% on Ga3 (mostly p), 11% on B1 (mostly p) and 7% on O1 (mostly p), and 15% on the half of the atoms that is furthest from the defect.", "bonds_and_near_distances_that_change_most_Å_from_-1_to_-2": ["Ga3–B1 3.247 → 2.209", "Ga1–O1 2.064 → 1.902", "Ga2–B1 2.075 → 2.211", "Ga3–As5 2.395 → 2.489", "Ga3–As6 2.413 → 2.470", "Ga2–As4 2.434 → 2.489"], "columns": "atom | place at x = 0, in Å from the defect's middle | move to x = 1, in Å | moments at x = 0 and 1, in μB | Bader charges likewise", "nearest_atoms": ["B1 | 0.78 -0.04 -0.72 | 0.18 -0.38 0.36 | 0.00 0.17 | 1.00 0.77", "O1 | 0.11 -1.03 -0.41 | -0.34 0.29 -0.27 | 0.00 0.17 | -1.56 -1.51", "Ga1 | -1.10 -1.97 -1.78 | -0.06 0.07 -0.06 | 0.00 0.01 | 0.99 1.07", "Ga2 | 2.02 1.26 -1.75 | -0.01 -0.19 0.15 | 0.00 0.15 | 0.82 0.75", "As1 | -2.12 2.30 -0.14 | -0.02 -0.01 0.02 | 0.00 0.00 | -0.66 -0.62", "As2 | 0.37 2.30 2.33 | 0.01 -0.01 0.01 | 0.00 0.00 | -0.65 -0.65", "As3 | -2.14 -0.19 2.35 | -0.01 0.00 0.00 | 0.00 0.00 | -0.62 -0.62", "Ga3 | 2.17 -2.05 1.42 | -0.15 0.39 -0.29 | 0.00 0.15 | 0.80 0.76", "As4 | 0.50 2.56 -3.14 | 0.02 -0.12 0.10 | 0.00 0.03 | -0.82 -0.81", "As5 | 0.44 -3.21 2.60 | 0.08 0.11 -0.10 | 0.00 0.03 | -0.80 -0.81", "As6 | 3.37 -3.21 -0.33 | 0.00 0.04 0.04 | 0.00 0.03 | -0.82 -0.82"]}, "curves_in_HSE06": {"columns": "x | Q in u½Å | the cell's energy in eV above its own minimum, of B_Ga–O_As(-1) | of B_Ga–O_As(-2). Brackets mark a point that the curve leaves out, as one charge's electrons are changing their state there or before it, and a dash one that wasn't obtained.", "points": ["-0.57 | -3.72 | 2.542 | (3.405)", "-0.41 | -2.65 | 1.375 | (2.392)", "-0.27 | -1.73 | 0.600 | (1.638)", "-0.16 | -1.07 | 0.226 | (1.273)", "0.00 | 0.00 | 0.000 | (1.031)", "0.20 | 1.30 | 0.245 | (1.056)", "0.40 | 2.60 | 0.645 | 1.096", "0.60 | 3.90 | 0.775 | 0.809", "0.80 | 5.20 | (0.665) | 0.285", "1.00 | 6.50 | (0.679) | 0.000", "1.15 | 7.48 | (0.983) | 0.223", "1.24 | 8.09 | (1.375) | 0.616", "1.36 | 8.84 | (2.152) | 1.420", "1.47 | 9.58 | (3.330) | 2.633"]}, "host_crystal": {"primitive_cell_Å": ["2.8340 -2.8341 0.0000", "-2.8340 0.0000 -2.8340", "2.8340 2.8341 0.0000"], "supercell_matrix": [[3, 6, 3], [3, 0, 3], [3, 0, -3]], "nearest_image_Å": 17, "means_over_directions_in_r²SCAN": {"optical_permittivity": 11.67, "static_permittivity": 13.6, "mean_longitudinal_optical_phonon_meV": 36}, "masses_of_one_band_and_valley_in_HSE06": {"electron": {"density_of_states": 0.061, "harmonic_mean": 0.061}, "hole": {"density_of_states": 0.58, "harmonic_mean": 0.13}}}, "notes_on_the_results": {"notes_with_values_in_HSE06_unless_they_name_another_method": ["This B_Ga–O_As(-1) lies 0.36 eV above the lowest that was found at that charge, and so is metastable. The level between the two charges' lowest states is at 1.29 eV from the valence band's edge.", "At the other charge's structure B_Ga–O_As(-1) has a lower electronic state than the one whose values are given: by 0.11 eV in HSE06 (net spin 0 μB), 0.10 eV in DD-r²SCAN (net spin 0 μB), 0.19 eV in HISS (net spin 0 μB) and 0.06 eV in r²SCAN (net spin 0 μB).", "B_Ga–O_As(-2) is never the lowest charge (a negative U), by at least 0.15 eV: -1 and -3 are equal at 1.14 eV from the valence band's edge.", "In HSE06, DD-r²SCAN, HISS and r²SCAN the carrier changes its orbital on the defect between the minima. The curves keep to one orbital, so barriers beyond that change are less sure.", "In HSE06, DD-r²SCAN and r²SCAN a curve has a hump between the minima, so the straight line is a poor path, and its barriers, phonon energies and cross-sections may be far off.", "In DD-r²SCAN the level stops moving along the line before it reaches the valence band. An excited state, which an extended curve may follow, or other motions could still take it there, so this doesn't show that holes are captured slowly.", "In r²SCAN the range of the hole's barrier includes an extension from a point at which two orbitals seem to mix, which tends to be too high.", "In this host bonds that should be equal can come out slightly unequal. "]}, "run_times": ["HSE06 relaxation and search for lower electronic states in our DFT code, 4 runs (216 atoms): 51 to 75 s each on one H100.", "HSE06 in our DFT code: both charges' relaxations, the points of both curves, and the searches for lower electronic states (216 atoms): 760 s on one H100.", "HSE06 relaxation of the perfect supercell, and band edges in the primitive cell, in our DFT code (216 atoms): 16 s on one H100.", "DD-r²SCAN in our DFT code: both charges' relaxations, the points of both curves, and the searches for lower electronic states (216 atoms): 763 s on one H100.", "DD-r²SCAN relaxation of the perfect supercell, and band edges in the primitive cell, in our DFT code (216 atoms): 33 s on one H100.", "HISS in our DFT code: both charges' relaxations, the points of both curves, and the searches for lower electronic states (216 atoms): 655 s on one H100.", "HISS relaxation of the perfect supercell, and band edges in the primitive cell, in our DFT code (216 atoms): 32 s on one H100.", "r²SCAN in our DFT code: both charges' relaxations, the points of both curves, and the searches for lower electronic states (216 atoms): 4,682 s on 32 vCPUs (Intel Xeon 6975P-C).", "r²SCAN relaxation of the perfect supercell, and band edges in the primitive cell, in our DFT code (216 atoms): 182 s on 32 vCPUs (Intel Xeon)."]}